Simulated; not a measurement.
{"material": "amorphous Si₆₂H₃₈ at 1.868 g/cm³", "nominal_atomic_percent": {"H": 38.0, "Si": 62.0}, "how_its_cells_were_made": "Learned potentials (NEPs) cooled 6 melts of about 137 atoms (starting temperature 2000 to 2500 K) at 4.3 to 340 K/ps, at the stated density. Of several coolings of each, the amorphous one of lowest energy was annealed by the learned potential PET-MAD. The amorphous ones were 6 from NEP89. VASP, in r²SCAN+rVV10 without spin, then relaxed each glass's atoms at 0 K. Springs hindered gas molecules from forming while it was hot. The density is an input. So fast a quench leaves far more dangling bonds than a real film has, and the composition may really crystallise or unmix.", "cell": "Number 6 of 6. One cell's values scatter about the glass's.", "atoms_in_the_cell": {"H": 52, "Si": 85}, "structure": {"method": "A learned potential's quench, last relaxed in r²SCAN+rVV10 by our DFT code.", "cubic_cell_side_angstrom": 12.944, "positions_angstrom": {"H": [[12.6, 2.12, 4.52], [0.75, 2.1, 9.83], [6.63, 4.15, 6.92], [4.38, 7.88, 0.13], [10.2, 3.33, 8.58], [7.26, 5.07, 9.08], [10.56, 6.19, 3.43], [12.28, 4.72, 3.98], [2.67, 8.95, 0.98], [12.59, 7.07, 2.28], [2.19, 6.19, 3.23], [9.61, 5.14, 1.49], [4.08, 7.25, 10.82], [1.08, 2.43, 0.11], [2.01, 6.77, 9.01], [8.18, 6.93, 7.65], [5.29, 7.19, 8.85], [12.71, 7.04, 12.79], [12.93, 3.53, 11.51], [4.89, 5.41, 5.0], [4.05, 3.51, 9.45], [10.8, 3.41, 3.53], [11.04, 5.5, 10.07], [0.92, 0.93, 2.85], [12.58, 2.81, 2.18], [1.24, 1.85, 6.26], [8.54, 2.68, 9.66], [1.72, 6.73, 11.49], [9.62, 8.7, 10.02], [11.62, 10.63, 7.17], [8.75, 0.31, 8.3], [4.69, 5.51, 0.13], [1.19, 5.1, 7.52], [1.73, 4.48, 9.8], [9.92, 5.04, 7.29], [12.54, 3.65, 8.4], [11.34, 5.64, 12.87], [3.48, 8.99, 11.56], [2.37, 1.85, 3.92], [12.24, 1.18, 6.29], [2.97, 6.51, 6.74], [10.31, 7.45, 1.68], [12.73, 12.66, 4.65], [12.48, 1.14, 11.49], [7.0, 1.68, 8.0], [2.57, 3.48, 7.46], [12.91, 3.66, 6.06], [2.66, 4.23, 3.9], [4.0, 12.61, 6.27], [3.7, 4.94, 11.22], [4.08, 5.63, 8.98], [0.78, 5.86, 5.45]], "Si": [[0.52, 9.69, 11.39], [10.03, 2.82, 12.49], [4.0, 2.65, 1.39], [4.18, 10.09, 8.75], [0.28, 12.22, 8.61], [11.69, 0.73, 7.59], [8.53, 8.4, 4.0], [7.0, 3.41, 5.67], [12.14, 6.43, 9.69], [5.14, 2.25, 4.86], [11.92, 2.48, 11.18], [1.21, 10.78, 6.91], [1.91, 12.44, 1.1], [12.18, 9.81, 0.57], [8.39, 12.89, 11.46], [1.65, 1.04, 9.3], [6.77, 5.32, 10.47], [6.64, 11.5, 10.66], [9.45, 1.64, 1.49], [8.01, 4.59, 3.93], [2.29, 11.3, 3.13], [0.38, 7.37, 11.47], [8.78, 1.84, 5.6], [5.4, 4.29, 0.63], [6.46, 8.16, 5.11], [0.57, 11.4, 4.75], [8.86, 10.19, 6.95], [10.61, 11.89, 11.84], [2.32, 1.61, 0.18], [4.35, 11.93, 11.32], [7.7, 0.34, 0.71], [8.32, 2.22, 11.05], [11.5, 2.69, 8.87], [2.99, 7.34, 3.73], [5.76, 0.39, 3.6], [5.7, 8.53, 0.25], [5.17, 6.5, 4.0], [5.49, 0.83, 1.34], [9.98, 5.06, 0.05], [11.9, 10.9, 10.07], [12.22, 9.43, 4.53], [9.04, 8.23, 1.75], [8.38, 6.32, 11.85], [3.21, 0.98, 11.02], [1.17, 5.53, 8.92], [2.17, 9.07, 2.39], [10.98, 0.14, 2.38], [5.73, 10.39, 1.65], [9.44, 2.81, 3.53], [10.81, 9.91, 8.22], [5.28, 10.13, 5.46], [9.49, 6.33, 4.45], [10.68, 6.0, 6.44], [8.05, 11.14, 1.6], [11.56, 7.71, 7.82], [4.48, 5.89, 10.38], [0.35, 8.58, 6.5], [7.73, 12.9, 4.75], [6.7, 9.21, 11.12], [2.47, 7.69, 5.99], [5.67, 1.18, 8.44], [9.55, 0.05, 7.05], [7.31, 7.0, 0.85], [4.64, 11.27, 3.58], [9.95, 9.96, 4.89], [3.34, 9.75, 6.68], [5.87, 11.83, 8.52], [4.78, 2.44, 10.18], [3.34, 2.94, 3.61], [4.28, 11.92, 0.62], [7.52, 8.23, 7.27], [8.9, 8.52, 11.32], [12.33, 12.09, 0.7], [12.55, 4.95, 5.42], [2.29, 2.03, 7.3], [6.38, 3.34, 11.61], [6.52, 5.42, 2.36], [9.35, 11.72, 3.51], [6.96, 11.44, 6.46], [12.83, 8.53, 2.43], [9.77, 9.89, 0.1], [4.24, 1.1, 6.63], [12.6, 1.65, 3.12], [5.91, 8.54, 8.99], [2.92, 10.14, 10.79]]}}, "density": {"method": "It's an input.", "g_per_cm3": 1.87}, "pressure": {"method": "The static pressure at that density, in r²SCAN+rVV10 by our DFT code.", "known_error": "It was within 1.5 GPa of VASP's in 19 films. It depends on the quench, and isn't a prediction of a deposited film's stress.", "gpa": 1.6}, "thermal_conductivity": {"method": "Calculated by the harmonic theory of Allen and Feldman, in r²SCAN+rVV10 without spin, by our plane-wave PAW DFT code. That relaxed the cell's atoms again at its volume, to 0.003 eV/Å, and found its force constants by perturbation theory, at 500 eV and the k-point (¼, ¼, ¼). They were interpolated to 4×4×4 wavevectors. The long-ranged forces of the Born charges are left out in this cell, where the filled and empty levels at that k-point, which may be a defect's, lie within 0.5 eV, and the levels there are smeared by 0.05 eV. A mode's diffusivity sums its couplings to the others by the heat flux, and we gave that sum's delta function a Gaussian's standard deviation of 1.1 meV, which is four spacings of the lower half of the modes. The modes have Bose–Einstein statistics, and the structure is frozen at every temperature. Anharmonicity, the long free paths of sound waves, any electrons' heat and a film's interfaces are left out.", "known_error": "It failed its check, and can read far too low. For 17 films of silicon nitride, silicon and carbon at room temperature, it gave a median 0.7 of the measured value, and 0.4 to 1.0 for eight in ten. It told them apart no better than one constant does. Hydrogenated silicon came out at a third of the measured value, and a bulk diamond-like carbon at under a tenth. Three carbon films read 0.8 to 1.5 at room temperature, and 0.4 to 0.9 at 100 K.", "at_300_k_w_per_m_k": 0.484, "along_x_y_and_z_at_300_k_w_per_m_k": [0.536, 0.423, 0.494], "by_temperature_w_per_m_k": {"100 K": 0.31, "150 K": 0.387, "200 K": 0.434, "250 K": 0.464, "300 K": 0.484, "400 K": 0.508, "500 K": 0.521, "600 K": 0.529}}, "run_times": ["r²SCAN+rVV10 relaxation, perturbation theory and Allen–Feldman sums in our DFT code (137 atoms): 2,103 s on 16 vCPUs (AMD EPYC)."]}